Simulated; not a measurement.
{"property": "core-level binding energies and their shifts (XPS)", "surface": "Ru(0001), with a full layer of H in fcc hollows", "species": "Mo(NtBu)2(NMe2)2 (bis(tert-butylimido)bis(dimethylamido)molybdenum), after a reaction on the surface. It has become C12H31MoN4 (with H from the slab, with no bond to the surface). Within the slab 3 Ru–H bonds opened.", "structure_from": "r²SCAN+rVV10 in our DFT code relaxed it, after a search with a learned potential. That search was for the whole adsorbate and met this product on the way, so other products may lie lower, and the barrier to it wasn't calculated. In that functional it lies at -1.49 eV from the clean slab and the free adsorbate.", "series": ["Core levels of the products of the adsorption of compounds of Mo on Ru(0001), with a full layer of H in fcc hollows, changing the ligands", "Core levels of the products of the adsorption of Mo(NtBu)2(NMe2)2 on Ru(0001), changing how the surface is ended"], "slab": "The slab was cut from the bulk crystal, with 4 atomic layers. The lowest 2 are held at the bulk's places. Its pattern was then repeated in a wider cell. Here its cell has 100 Ru, 55 H, Mo, 12 C and 4 N in all, on 1.57 nm², which makes 0.63 of the added species per nm².", "definition": "A binding energy is the energy that takes one electron out of that atom's core shell, with the other electrons relaxed and the nuclei held, as in the main line of an X-ray photoelectron spectrum (XPS). It counts from the Fermi level. For a shift from a gas, the clean face's work function is added. A shift is this line less the other, so that a positive one is a higher binding energy. Its initial-state part is the change in the depth of the shell's Kohn–Sham level without a hole, and its final-state part is the rest, which is negative where the hole is better screened. Satellites, multiplets and vibrations are left out.", "method": "Plane-wave PAW DFT in VASP 6.6.1, in r²SCAN, RPBE and PBEsol, all on that one structure, with a cutoff of 450 eV, real-space projectors, Gaussian smearing of 0.15 eV, a shifted 3×3 mesh, and the Coulomb kernel cut off across the vacuum. The PAW files are Ru, H, Mo_sv, C and N_GW. Each energy is the difference of two self-consistent total energies, with and without the hole (ΔSCF). The hole is spherical and has no spin, and the rest of the core is frozen. The runs have no spin. The electron goes to the Fermi level. Our own classical correction, for a charge and its mirror image with the calculated dipole, takes out the repulsion of the hole's periodic images. Charges are Bader's, from critic2, and count the hole's own. They're only a rough guide to a shift, since a hole makes its atom's basin swell, and the border between two atoms of one element moves easily. So a species' gain of Bader electrons overstates what the hole draws from the slab, most of all where its atom is bonded to the surface. A bond here is a distance within about 0.4 Å of the sum of two covalent radii.", "scale": "The calculation gives only differences, so each functional is made to match one measured line of each element, which no shift depends on: Mo 3d5/2 at 227.9 eV from the Fermi level in molybdenum (as given by the X-Ray Data Booklet); N 1s at 405.52 eV in NH3 gas (as given by Jana and Herbert, 2023); C 1s at 290.84 eV in CH4 gas (as given by Wang and Chong, 2025); Ru 3d5/2 at 280 eV from the Fermi level in ruthenium (as given by the X-Ray Data Booklet).", "known_errors": "Our lab check was on faces of metals, clean and with atoms or small molecules. r²SCAN missed 19 measured shifts of the substrate's own top atoms by 0.07 eV on average, or 20% of their mean size (RPBE by 0.06 eV and PBEsol by 0.06 eV), and by 0.1 at most, and had the right sign in 15 of the 15 of 0.2 eV or more. It missed 34 binding energies by 0.20 eV on average, or 0.05% (RPBE by 0.26 eV and PBEsol by 0.27 eV), and by 0.7 at most. In a change of those from one species or surface to another it missed by 0.29 eV, or 23% of the changes' mean size. That met our own marks. It had no case like this one, with such a species on this sort of substrate, so these values' errors may be larger. A transition metal's own line in a compound is less sure: r²SCAN missed 6 measured shifts of Ti, Cr, Fe and Co between gases by 0.45 eV on average, or 18% (HSE06 by 0.30 eV). The scale of Mo is set in a metallic crystal, and carries over to other materials less well. On such scales r²SCAN's binding energies of gases were off from measurements by -0.1 to +0.1 eV for Sn, -1.2 to -0.3 eV for Ti, -1.1 to -0.3 eV for Cr, +0.3 to +0.4 eV for Fe and +0.2 to +0.9 eV for Co (at most 0.3%), and no other element was tested. A distance between such a line and another element's has that error too, and shifts between like compounds should be surer. On the molecules by which we chose the PAW files, r²SCAN's shifts differed on average from those of all-electron PySCF, whose whole core relaxes, by 0.17 eV for Mo (3%; 4 molecules; 0.04 eV in the final-state part alone), 0.04 eV for N (1%; 8 molecules; 0.02 eV in the final-state part alone), 0.05 eV for C (1%; 10 molecules; 0.03 eV in the final-state part alone) and 0.34 eV for Ru (5%; 3 molecules; 0.07 eV in the final-state part alone). In tests on Al, Cu or Ru, a line moved by 0.02 eV on average and 0.07 at most with the holes twice as far apart, at the same coverage (6 holes, in PBEsol); by 0.01 eV on average and 0.02 at most with a finer k-mesh (6 holes, in PBEsol); by 0.04 eV on average and 0.14 at most with a cutoff of 600 eV and exact projectors (6 holes, in r²SCAN). At the top of a tall species the holes' distance moved one by 0.11 eV. No thicker slab of a metal was tested. No shift of a surface species from a free molecule was checked against measurements, and such a one also has the error of the face's vacuum level. The lines are for this coverage, and include the field of the species in the other cells. In three PBEsol tests outside metals, a quarter of the coverage moved a line by 0.14 to 0.37 eV, or 14 to 27% of the species' change to the vacuum level. A line also depends on its structure: bonds 0.02 Å shorter moved one molecule's Hf 4f by 0.22 eV.", "substrate": {"about": "Its own lines are of a hole in a supercell of 96 atoms of the bulk crystal, at the slab's calculated lattice. The scales' crystals have lattices of their own, so even a pure metal's line can differ a little from the one that sets its scale.", "binding_energy_eV": {"Ru 3d5/2": {"r²SCAN": 279.99, "RPBE": 280.0, "PBEsol": 279.99}}, "clean_face's_work_function_eV": {"r²SCAN": 5.0, "RPBE": 4.84, "PBEsol": 5.03}, "work_function_with_the_species_in_r²SCAN_eV": 3.08}, "lines": [{"line": "Mo 3d5/2", "atom": "Mo1", "which_is": "Mo in C12H31MoN4 (which has no bond to the surface), bonded to 4 N", "atoms_like_it_with_itself": 1, "bond_lengths_ang": {"N": [1.74, 1.75, 1.93, 2.18]}, "height_over_the_clean_face's_outermost_heavy_atom_ang": 4.4, "doubt": "The hole draws much of an electron from the slab, although its species has no bond to the surface. That state may be weak in a spectrum, whose main line would then lie higher.", "binding_energy_eV": {"r²SCAN": 230.38, "RPBE": 230.19, "PBEsol": 230.1}, "shifts": [{"from": "free Mo(NtBu)2(NMe2)2's Mo bonded to 4 N", "eV": {"r²SCAN": 0.21, "RPBE": 0.15, "PBEsol": 0.29}, "initial-state_part_in_r²SCAN_eV": 2.36, "final-state_part_in_r²SCAN_eV": -2.15}], "in_r²SCAN": {"bader_charge_without_and_with_the_hole_e": [2.16, 1.74], "species'_gain_of_bader_electrons_with_the_hole": 0.94, "correction_for_the_hole's_images_already_included_eV": 0.0}}, {"line": "N 1s", "atom": "N2", "which_is": "N in C12H31MoN4 (which has no bond to the surface), bonded to H, 2 C and Mo", "atoms_like_it_with_itself": 1, "bond_lengths_ang": {"H": [1.04], "C": [1.48, 1.48], "Mo": [2.18]}, "height_over_the_clean_face's_outermost_heavy_atom_ang": 3.4, "doubt": "The hole draws much of an electron from the slab, although its species has no bond to the surface. That state may be weak in a spectrum, whose main line would then lie higher.", "binding_energy_eV": {"r²SCAN": 400.75, "RPBE": 400.75, "PBEsol": 400.74}, "shifts": [{"from": "free Mo(NtBu)2(NMe2)2's N bonded to 2 C and Mo", "eV": {"r²SCAN": 2.69, "RPBE": 2.59, "PBEsol": 2.53}, "initial-state_part_in_r²SCAN_eV": 3.83, "final-state_part_in_r²SCAN_eV": -1.14}], "in_r²SCAN": {"bader_charge_without_and_with_the_hole_e": [-1.22, -1.24], "species'_gain_of_bader_electrons_with_the_hole": 0.55, "correction_for_the_hole's_images_already_included_eV": -0.02}}, {"line": "C 1s", "atom": "C3", "which_is": "C in C12H31MoN4 (which has no bond to the surface), bonded to 3 H and N", "atoms_like_it_with_itself": 1, "bond_lengths_ang": {"H": [1.09, 1.09, 1.1], "N": [1.45]}, "height_over_the_clean_face's_outermost_heavy_atom_ang": 3.7, "doubt": "The hole draws much of an electron from the slab, although its species has no bond to the surface. That state may be weak in a spectrum, whose main line would then lie higher.", "binding_energy_eV": {"r²SCAN": 285.92, "RPBE": 285.91, "PBEsol": 285.82}, "shifts": [{"from": "free Mo(NtBu)2(NMe2)2's C bonded to 3 H and N", "eV": {"r²SCAN": 0.16, "RPBE": 0.08, "PBEsol": 0.12}, "initial-state_part_in_r²SCAN_eV": 1.66, "final-state_part_in_r²SCAN_eV": -1.5}], "in_r²SCAN": {"bader_charge_without_and_with_the_hole_e": [0.31, -0.76], "species'_gain_of_bader_electrons_with_the_hole": 0.47, "correction_for_the_hole's_images_already_included_eV": -0.04}}, {"line": "C 1s", "atom": "C4", "which_is": "C in C12H31MoN4 (which has no bond to the surface), bonded to 3 H and N", "atoms_like_it_with_itself": 3, "bond_lengths_ang": {"H": [1.09, 1.09, 1.09], "N": [1.48]}, "height_over_the_clean_face's_outermost_heavy_atom_ang": 3.7, "doubt": "The hole draws much of an electron from the slab, although its species has no bond to the surface. That state may be weak in a spectrum, whose main line would then lie higher.", "binding_energy_eV": {"r²SCAN": 286.57, "RPBE": 286.55, "PBEsol": 286.41}, "shifts": [{"from": "free Mo(NtBu)2(NMe2)2's C bonded to 3 H and N", "eV": {"r²SCAN": 0.81, "RPBE": 0.72, "PBEsol": 0.7}, "initial-state_part_in_r²SCAN_eV": 2.26, "final-state_part_in_r²SCAN_eV": -1.45}], "in_r²SCAN": {"bader_charge_without_and_with_the_hole_e": [0.26, -0.82], "species'_gain_of_bader_electrons_with_the_hole": 0.45, "range_of_the_like_atoms'_initial-state_shifts_from_this_one_eV": [-0.23, 0.04], "correction_for_the_hole's_images_already_included_eV": -0.04}}, {"line": "N 1s", "atom": "N5", "which_is": "N in C12H31MoN4 (which has no bond to the surface), bonded to 2 C and Mo", "atoms_like_it_with_itself": 1, "bond_lengths_ang": {"C": [1.45, 1.45], "Mo": [1.93]}, "height_over_the_clean_face's_outermost_heavy_atom_ang": 3.9, "doubt": "The hole draws much of an electron from the slab, although its species has no bond to the surface. That state may be weak in a spectrum, whose main line would then lie higher.", "binding_energy_eV": {"r²SCAN": 398.79, "RPBE": 398.8, "PBEsol": 398.92}, "shifts": [{"from": "free Mo(NtBu)2(NMe2)2's N bonded to 2 C and Mo", "eV": {"r²SCAN": 0.73, "RPBE": 0.64, "PBEsol": 0.71}, "initial-state_part_in_r²SCAN_eV": 2.57, "final-state_part_in_r²SCAN_eV": -1.84}], "in_r²SCAN": {"bader_charge_without_and_with_the_hole_e": [-1.19, -1.16], "species'_gain_of_bader_electrons_with_the_hole": 0.71, "correction_for_the_hole's_images_already_included_eV": -0.02}}, {"line": "N 1s", "atom": "N6", "which_is": "N in C12H31MoN4 (which has no bond to the surface), bonded to C and Mo", "atoms_like_it_with_itself": 2, "bond_lengths_ang": {"C": [1.44], "Mo": [1.75]}, "height_over_the_clean_face's_outermost_heavy_atom_ang": 6.0, "doubt": "The hole draws much of an electron from the slab, although its species has no bond to the surface. That state may be weak in a spectrum, whose main line would then lie higher.", "binding_energy_eV": {"r²SCAN": 397.65, "RPBE": 397.62, "PBEsol": 397.82}, "shifts": [{"from": "free Mo(NtBu)2(NMe2)2's N bonded to C and Mo", "eV": {"r²SCAN": 0.58, "RPBE": 0.47, "PBEsol": 0.56}, "initial-state_part_in_r²SCAN_eV": 2.4, "final-state_part_in_r²SCAN_eV": -1.82}], "in_r²SCAN": {"bader_charge_without_and_with_the_hole_e": [-1.15, -1.14], "species'_gain_of_bader_electrons_with_the_hole": 0.83, "range_of_the_like_atoms'_initial-state_shifts_from_this_one_eV": [0.0, 0.15], "correction_for_the_hole's_images_already_included_eV": -0.03}}, {"line": "C 1s", "atom": "C7", "which_is": "C in C12H31MoN4 (which has no bond to the surface), bonded to N and 3 C", "atoms_like_it_with_itself": 2, "bond_lengths_ang": {"N": [1.45], "C": [1.53, 1.53, 1.53]}, "height_over_the_clean_face's_outermost_heavy_atom_ang": 4.7, "doubt": "With a hole in every cell the work function is under 2 eV, so the species probably draws too many electrons. In one such test, putting the holes twice as far apart cut those by 30%, and the line by 0.11 eV. The hole draws much of an electron from the slab, although its species has no bond to the surface. That state may be weak in a spectrum, whose main line would then lie higher.", "binding_energy_eV": {"r²SCAN": 286.73, "RPBE": 286.74, "PBEsol": 286.77}, "shifts": [{"from": "free Mo(NtBu)2(NMe2)2's C bonded to N and 3 C", "eV": {"r²SCAN": 0.74, "RPBE": 0.66, "PBEsol": 0.69}, "initial-state_part_in_r²SCAN_eV": 1.86, "final-state_part_in_r²SCAN_eV": -1.12}], "in_r²SCAN": {"bader_charge_without_and_with_the_hole_e": [0.42, -0.67], "species'_gain_of_bader_electrons_with_the_hole": 0.51, "range_of_the_like_atoms'_initial-state_shifts_from_this_one_eV": [0.0, 0.33], "correction_for_the_hole's_images_already_included_eV": -0.1}}, {"line": "C 1s", "atom": "C8", "which_is": "C in C12H31MoN4 (which has no bond to the surface), bonded to 3 H and C", "atoms_like_it_with_itself": 6, "bond_lengths_ang": {"H": [1.09, 1.09, 1.09], "C": [1.53]}, "height_over_the_clean_face's_outermost_heavy_atom_ang": 6.2, "doubt": "With a hole in every cell the work function is under 2 eV, so the species probably draws too many electrons. In one such test, putting the holes twice as far apart cut those by 30%, and the line by 0.11 eV. The hole draws much of an electron from the slab, although its species has no bond to the surface. That state may be weak in a spectrum, whose main line would then lie higher.", "binding_energy_eV": {"r²SCAN": 285.92, "RPBE": 285.88, "PBEsol": 285.84}, "shifts": [{"from": "free Mo(NtBu)2(NMe2)2's C bonded to 3 H and C", "eV": {"r²SCAN": 1.04, "RPBE": 0.87, "PBEsol": 0.95}, "initial-state_part_in_r²SCAN_eV": 1.89, "final-state_part_in_r²SCAN_eV": -0.85}], "in_r²SCAN": {"bader_charge_without_and_with_the_hole_e": [-0.04, -1.11], "species'_gain_of_bader_electrons_with_the_hole": 0.6, "range_of_the_like_atoms'_initial-state_shifts_from_this_one_eV": [-0.39, 0.25], "correction_for_the_hole's_images_already_included_eV": -0.12}}, {"line": "Ru 3d5/2", "atom": "Ru9", "which_is": "surface Ru bonded to 2 H and 9 Ru", "atoms_like_it_with_itself": 3, "bond_lengths_ang": {"H": [1.88, 1.88], "Ru": "2.60 to 2.73"}, "height_over_the_clean_face's_outermost_heavy_atom_ang": 0.0, "binding_energy_eV": {"r²SCAN": 279.71, "RPBE": 279.72, "PBEsol": 279.72}, "shifts": [{"from": "the substrate's own line", "eV": {"r²SCAN": -0.29, "RPBE": -0.27, "PBEsol": -0.28}, "initial-state_part_in_r²SCAN_eV": -0.22, "final-state_part_in_r²SCAN_eV": -0.07}], "in_r²SCAN": {"bader_charge_without_and_with_the_hole_e": [0.08, -0.23], "correction_for_the_hole's_images_already_included_eV": 0.0}}], "agreement_of_the_functionals": {"shifts_whose_sign_they_agree_on": 8, "shifts_whose_sign_they_disagree_on": 0, "other_shifts_within_0.1_eV_of_zero_in_one_or_more": 1, "their_mean_span": "0.11 eV, or 13% of the shifts' mean size"}, "clean_face's_top_atoms'_binding_energies_in_r²SCAN_eV": ["Ru bonded to 3 H and 9 Ru, 0.0 Å deep: 279.77", "Ru bonded to 12 Ru, 2.1 Å deep: 280.10"], "structure": {"about": "In Å, with z along the outward normal. The atoms with lines are numbered, and the rest of the species and the slab's nearest atoms follow.", "cell_ang": [[13.485, 0.0, 0.0], [-6.743, 11.678, 0.0], [0.0, 0.0, 26.0]], "atoms": ["Mo1 0.00 0.00 0.00", "N2 1.15 1.51 -1.07", "C3 -2.47 -1.62 -0.72", "C4 2.59 1.43 -0.73", "N5 -1.84 -0.34 -0.48", "N6 0.04 0.68 1.61", "C7 1.58 -2.69 0.29", "C8 1.64 -2.77 1.81", "Ru9 0.22 2.47 -4.46", "H 1.08 1.36 -2.10", "C 1.54 1.23 3.43", "C 0.08 0.99 3.02", "C -0.75 2.26 3.26", "C -0.51 -0.18 3.80", "H 1.96 2.07 2.88", "H 2.14 0.34 3.24", "H 1.59 1.47 4.50", "H -1.78 2.09 2.96", "H -0.73 2.53 4.32", "H -0.35 3.09 2.69", "H 0.09 -1.08 3.65", "H -1.53 -0.38 3.47", "H -0.53 0.05 4.87", "C 2.99 -2.54 -0.30", "C 0.89 -3.92 -0.29", "N 0.81 -1.53 -0.12", "H 2.09 -1.87 2.23", "H 0.63 -2.88 2.22", "H 2.23 -3.63 2.11", "H 2.94 -2.40 -1.38", "H 3.51 -1.68 0.14", "H 3.57 -3.44 -0.09", "H -0.11 -4.03 0.12", "H 1.47 -4.82 -0.05", "H 0.81 -3.85 -1.38", "C -2.81 0.71 -0.20", "H -3.25 -1.52 -1.48", "H -1.74 -2.35 -1.07", "H -2.95 -1.99 0.20", "H -3.43 0.87 -1.09", "H -2.32 1.65 0.04", "H -3.46 0.43 0.64", "C 0.63 2.87 -0.78", "H -0.42 2.93 -1.09", "H 1.19 3.61 -1.35", "H 0.72 3.06 0.28", "H 2.71 1.50 0.35", "H 3.13 2.24 -1.22", "H 2.99 0.48 -1.08", "H 0.20 4.04 -3.42", "H -1.13 1.71 -3.39", "H -2.49 -0.61 -3.42", "H 1.55 -2.95 -3.40", "H 4.25 -2.96 -3.39", "H -1.14 -2.96 -3.39", "H -3.86 -2.97 -3.39", "H -3.85 1.71 -3.39", "H 4.23 1.70 -3.40", "H 0.21 -0.61 -3.38", "H 2.88 -0.60 -3.39", "H 0.19 -5.30 -3.39", "Ru 1.55 3.27 -6.54", "Ru 0.20 0.93 -6.54", "Ru -1.15 3.26 -6.54", "Ru 2.87 2.47 -4.45", "Ru 1.55 0.18 -4.45", "Ru -1.13 0.16 -4.41", "Ru 1.55 4.80 -4.42", "H 2.88 4.03 -3.39", "Ru -2.50 2.49 -4.42", "Ru -1.16 4.83 -4.42", "H -5.19 -0.63 -3.38", "Ru 2.89 -2.19 -4.43"]}, "run_times": ["the ground state of a slab in VASP, in PBEsol and then RPBE and then r²SCAN (172 atoms): 7,747 s on 16 vCPUs (Intel Xeon).", "a core hole of a slab in VASP, in PBEsol and then RPBE and then r²SCAN, 9 runs (172 atoms): 4,736 to 11,010 s each on 16 vCPUs (AMD EPYC, Intel Xeon)."]}